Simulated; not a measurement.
{"formula": "SrGeOS", "space_group": "Pbcm", "property": "electric field gradients and quadrupole couplings", "method": {"name": "r²SCAN", "program": "dft", "known_error": "In our tests on 74 crystals, 83 quadrupole couplings of various elements lay typically 10% from the measured ones, and within 25% four times in five, though small ones can be far off."}, "notes": ["The gradients are for atoms at rest. Vzz is the tensor's principal value of largest size. A coupling is the size of eQVzz/h, for the isotope's tabulated quadrupole moment Q (Stone, IAEA, INDC(NDS)-0833, 2021).", "The remaining notes are on the crystal's structure and ground state.", "The gap in r²SCAN is typically 20 to 30% too narrow, by our tests."], "structure": {"cell": {"a": 8.048, "b": 7.515, "c": 5.763}, "sites": [["Sr", "4d", 0.1869, 0.0075, 0.25], ["Ge", "4d", 0.4031, 0.6171, 0.25], ["O", "4c", 0.6909, 0.25, 0], ["S", "4d", 0.1776, 0.4137, 0.25]], "relaxed_in": "r²SCAN", "starting_structure": "a calculated one from the Open Quantum Materials Database"}, "values": {"sites": {"Sr": {"Vzz_1e21_V_per_m2": 5.67, "asymmetry": 0.65, "isotope": "87Sr", "quadrupole_coupling_size_MHz": 41.8, "highest_NQR_line_MHz": 6.72}, "Ge": {"Vzz_1e21_V_per_m2": -15.7, "asymmetry": 0.1, "isotope": "73Ge", "quadrupole_coupling_size_MHz": 74.3, "highest_NQR_line_MHz": 12.4}, "O": {"Vzz_1e21_V_per_m2": 8.63, "asymmetry": 0.08, "Vzz_axis": "at 24° to its shortest bond (to Ge)", "isotope": "17O", "quadrupole_coupling_size_MHz": 5.34, "highest_NQR_line_MHz": 1.6}, "S": {"Vzz_1e21_V_per_m2": 9.5, "asymmetry": 0.14, "isotope": "33S", "quadrupole_coupling_size_MHz": 15.9, "highest_NQR_line_MHz": 7.99}}}, "ground_state": {"method": "r²SCAN", "program": "dft", "energy_above_hull_meV_per_atom": 105, "magnetic_order": "none"}, "notes_on_the_results": {"notes": ["Among the atoms of O, Vzz lies along 2 different directions.", "By Löwdin's projections, O's p orbital along the axis of Vzz holds 1.50 electrons, and the two across it 1.75 each on average. These counts move charge from anions to cations, so they compare only between sites with like neighbours, and to about 0.03 electron. In our tests such counts followed large changes of a gradient, but not always those of about 10%."]}, "run_times": {"this_property": ["r²SCAN single point with electric field gradients (16 atoms, 120 k-points): 19 s on 4 vCPUs (AMD EPYC).", "r²SCAN single point (16 atoms, 120 k-points): 28 s on 4 vCPUs (AMD EPYC).", "Together these used 3.1 vCPU-minutes."]}}